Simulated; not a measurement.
{"formula": "KTlPu2Br8", "space_group": "P2/m", "property": "magnetic ground state among collinear orders", "method": {"name": "r²SCAN+rVV10", "program": "dft", "known_error": "On compounds of Ce, Yb and the actinides in our tests, it told rightly whether a magnet has a net moment or is an antiferromagnet in 29 of 41, and gave moments to 30 of 43 that have no magnetic order."}, "notes": ["The moments are spins alone, and a site's is that within a sphere whose radius is about 0.4 of its atom's shortest bond.", "The values with spin–orbit coupling rest on a further run, with no atom moved and the spins started along c. All the others leave it out. A small change in an actinide's spin doesn't show that the coupling matters little.", "A partly filled 5f shell has several states in r²SCAN, and a calculation can end in one that is up to 0.1 eV per atom above the lowest, with another gap and another ranking of the magnetic orders.", "The moments on plutonium are the spins alone, without the orbital moment, which opposes the spin and is usually as large or larger. The real moments on plutonium, and their order, may be quite different, or they may vanish. With five 5f electrons plutonium's real moment is about 1 μB at most, and with six it is zero, so a larger spin here doesn't mean a larger real moment.", "r²SCAN puts the filled 5f levels of plutonium too high and the empty ones too low, so the real gap may be much wider than r²SCAN's, as it was by 1.5 to 2 eV in our tests of three dioxides.", "With spin–orbit coupling a gap in r²SCAN+rVV10 is usually too narrow, so it needn't be nearer the real one than the gap without."], "caution": "Some of these results are doubtful; see the notes after them.", "structure": {"cell": {"a": 6.631, "b": 8.9, "c": 7.6, "beta": 90.6}, "sites": [["K", "1a", 0, 0, 0], ["Tl", "1b", 0, 0.5, 0], ["Pu", "2l", 0.5, 0.2496, 0.5], ["Br", "2m", 0.2558, 0, 0.6292], ["Br", "2n", 0.2555, 0.5, 0.6256], ["Br", "4o", 0.2802, 0.2478, 0.1824]], "relaxed_in": "r²SCAN+rVV10", "starting_structure": "a calculated one from the Alexandria database"}, "values": {"magnetic_order": "antiferromagnetic", "kind_of_order_is_decided_in_this_method": true, "net_moment_μB_per_formula_unit": 0.0, "site_moments_μB": {"Pu": [4.78, -4.78]}, "with_spin_orbit": {"sizes_of_spin_moments_μB": {"Pu": 4.61}}, "without_it_on_the_same_k_points": {"sizes_of_spin_moments_μB": {"Pu": 4.78}}, "list_of_orders": [{"order": "spins opposed in all of the Pu–Pu pairs at 4.44 Å, all at 4.46 Å, all at 6.63 Å and all at 7.60 Å", "energy_meV_per_magnetic_atom": -1.0}, {"order": "spins opposed in all of the Pu–Pu pairs at 4.44 Å, all at 4.46 Å, all at 6.63 Å and none at 7.60 Å", "energy_meV_per_magnetic_atom": -0.9}, {"order": "spins opposed in all of the Pu–Pu pairs at 4.44 Å, all at 4.46 Å, none at 6.63 Å and all at 7.60 Å", "energy_meV_per_magnetic_atom": -0.9}, {"order": "the ground state's order (spins opposed in all of the Pu–Pu pairs at 4.44 Å, all at 4.46 Å, none at 6.63 Å and none at 7.60 Å)", "energy_meV_per_magnetic_atom": -0.8}, {"order": "parallel spins", "energy_meV_per_magnetic_atom": 0}]}, "ground_state": {"method": "r²SCAN+rVV10", "program": "dft", "energy_above_hull_meV_per_atom": 88}, "notes_on_the_results": {"notes": ["By their coarse meshes of k-points, the list's energies can be several meV off.", "Spins are opposed in all of the Pu–Pu pairs at 4.44 Å and in all at 4.46 Å. The spins form alternating (010) layers, 4.5 Å apart.", "This is the lowest state found from 16 collinear starts. The list's distances and energies, per Pu, are from rougher runs with fewer k-points, on the structure relaxed from parallel spins. With the full k-points, and relaxed only where that promised a gain, this state lies 0.9 meV per Pu below parallel spins. Relaxing this order promised next to no gain, so its structure is the one to which the parallel start relaxed. The order that is lowest in the list has no final run to set against this one, so the pattern of the opposed spins is in doubt. The list leaves out further states, from −0.5 up."]}}